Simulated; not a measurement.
{"formula": "ScCuGe", "space_group": "P6_3mc", "property": "optical response and colour of a metal", "method": {"name": "r²SCAN", "program": "dft", "known_error": "In our tests on 21 metals, its reflectance near 633 nm missed the measured one by 4 percentage points in the median, but by 19 to 28 in copper, TiN and AuAl₂, and in an earlier test by 38 in VN."}, "notes": ["The spectrum is that of independent particles, without local fields or spin–orbit coupling. The free electrons' damping isn't calculated, but taken as 0.1 eV. The transitions between bands are smeared by 0.1 eV, and their lifetimes, which would smooth peaks and dips, are left out.", "A reflectance is a flat surface's at normal incidence, and the colour is that of its mirror reflection in daylight. They and ε are means over polarisations. The film is free-standing and has that mean ε, and the sunlight is AM1.5G. The sphere is far smaller than the wavelength, and a value for a range is a mean over photon energy.", "r²SCAN puts the filled d bands of Cu too high, so any transitions from them begin too low, in a true metal by some tenths of an eV.", "The lowest plasmon is taken as the first energy at which ε₁ rises through zero with an ε₂ under 2, or under 5 if that zero is sharp. The strongest peak of energy loss can lie far higher. Over 8 eV ε₁ often grazes zero, so the plasmon can be many eV wide, and another zero could have counted. Its energy hasn't been tested against measurement."], "structure": {"cell": {"a": 4.134, "c": 6.603}, "sites": [["Sc", "2a", 0, 0, 0], ["Cu", "2b", "1/3", "2/3", 0.1903], ["Ge", "2b", "1/3", "2/3", 0.7824]], "relaxed_in": "r²SCAN", "starting_structure": "a calculated one from the Alexandria database"}, "values": {"unscreened_plasma_energy_of_free_electrons_eV": 1.81, "least_unscreened_plasma_energy_over_polarisations_eV": 1.23, "polarisation_of_plasmon_and_onset": "across c", "lowest_plasmon_eV": 15.74, "interband_onset_eV": null, "reflectance_percent": {"450 nm": 48, "550 nm": 58, "633 nm": 58, "650 nm": 57}, "permittivity_at_633_nm": {"ε1": 19, "ε2": 37}, "interband_ε2": {"0.5 eV": 2.2, "0.75 eV": 7.3, "1 eV": 18, "1.25 eV": 15, "1.5 eV": 14, "2 eV": 38, "3 eV": 13, "5 eV": 12}, "colour_CIELAB": {"L*": 81, "a*": -1, "b*": 9, "C*": 9}, "sunlight_absorbed_by_an_opaque_piece_percent": 49, "daylight_through_a_10_nm_film_percent": 16, "width_of_hyperbolic_range_eV": 0.0, "absorption_of_a_small_sphere_in_water_um2_per_um3": {"400 to 700 nm": 12, "700 to 1350 nm": 2.5}, "mean_interband_ε2_from_800_to_2500_nm": 12}, "ground_state": {"method": "r²SCAN", "program": "dft", "energy_above_hull_meV_per_atom": 0, "magnetic_order": "none"}, "notes_on_the_results": {"notes": ["The free electrons' plasma energy is 1.81 eV (2.0 across c and 1.2 along c). The plasmon is given for light polarised across c, where the crystal conducts best. That polarisation's ε₁ first rises through zero at 0.38 eV, but with an ε₂ of 11 that is too damped to count as a plasmon. The lowest zero that is sharp, or has little loss, is the plasmon at 15.74 eV.", "Up to 8 eV, the mean ε₂ of the transitions between bands has a local peak of 38 at 2.0 eV. For light polarised across c, the ε₂ of the transitions between bands is already over 1 at 0.3 eV, the lowest energy that is looked at, so no onset is given. A clear window, in which it stays under 1 just above the plasmon, is looked for only where the plasmon lies under 5 eV.", "At 633 nm, depending on the polarisation, it reflects 55% across c and 64% along c, a contrast of 8 points by the unrounded values.", "The absorption of a small sphere of it in water has no strong, clear peak between 0.5 and 5 eV, but rises to 44 μm² per μm³ by 5 eV. The sphere's plasmon needs ε₁ near −3.5 and a small ε₂.", "From 2.10 eV to 3.26 eV, ε₁ is negative for one polarisation and positive for another, and that is the widest of several such stretches. But to count as hyperbolic it has to be larger in size than ε₂ in both, and no such range is 0.05 eV wide. Within that stretch it comes nearest at 2.84 eV, where ε is 4.0 + 14i across c and −3.7 + 13i along c."]}, "run_times": {"this_property": ["r²SCAN single point with independent-particle optics (6 atoms, 847 k-points, 85 bands, k·p interpolation between the k-points): 87 s on 4 vCPUs (Intel Xeon)."]}}